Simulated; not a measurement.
{"formula": "Li7NbO6", "space_group": "R3", "property": "point defect", "of": {"defect": "Ti on Nb's site"}, "method": {"name": "HSE06 supercell at one k-point, with the atoms held where r²SCAN left them after a search in PBEsol, and corrected for its size", "program": "VASP 6.6.1, with our DFT code for the band gap and the permittivities, and pydefect 0.10.1 for the correction", "known_error": "Only two deep acceptors' levels were checked, which were 0.06 and 0.13 eV deeper than measured; it binds localised holes less deeply than our study in r²SCAN, by up to 2 eV in the widest gaps."}, "notes": ["Charges from +1 to −1 were calculated, in a supercell of 84 atoms whose images lie 9.7 Å apart. There, at one mean-value k-point, away from Γ, VASP relaxed eleven defect structures with PBEsol, and then, with r²SCAN, the best at each charge that the defect held. A relaxation stops, often at its first step in the second functional, once it is predicted to gain under 4 meV more in the first or 8 meV in the second, and that gain is counted. One that runs out of steps may have up to 50 meV left. The size correction (after Kumagai and Oba) uses a static permittivity of 12.5 to 15.8 by axis.", "Where Ti has a partly filled d or f shell, its levels are less sure, since its structures and spins come from semilocal functionals, and a hybrid too can misplace such a shell.", "Each charge's spin was chosen at a k-point that splits degenerate levels, and in PBEsol unless another came close there, so a higher one may be the true one. Only the nearest neighbours are listed, so longer bonds may be left out.", "In such a compound of Nb, HSE06's gap may be too wide as well as too narrow, and the levels' depths err with it.", "The remaining notes are on the crystal's structure and ground state.", "In a wide-gap oxide of Ti, V, Nb, Ta, Mo or W, the gap in r²SCAN is typically 0 to 15% below the measured edge of absorption, by our tests."], "caution": "Some of these results are doubtful; see the notes after them.", "values": {"host_band_gap_eV": 5.36, "stable_charges": null, "transition_levels": [{"charges": "+1/0", "above_valence_band_eV": null, "below_conduction_band_eV": null}, {"charges": "0/-1", "above_valence_band_eV": 1.16, "below_conduction_band_eV": 4.2}]}, "structure": {"cell": {"a": 5.516, "c": 14.576}, "sites": [["Li", "3a", 0, 0, 0], ["Li", "9b", 0.0065, 0.3886, 0.4619], ["Li", "9b", 0.0151, 0.7278, 0.5645], ["Nb", "3a", 0, 0, 0.3477], ["O", "9b", 0.0486, 0.6771, 0.095], ["O", "9b", 0.0549, 0.3531, 0.932]], "relaxed_in": "r²SCAN", "starting_structure": "a calculated one from the Materials Project"}, "ground_state": {"method": "r²SCAN", "program": "our DFT code", "energy_above_hull_meV_per_atom": 39, "magnetic_order": "none"}, "notes_on_the_results": {"notes": ["The perfect crystal gains by a distortion that a defect or a carrier set off in another calculation, so it is probably unstable at 0 K, and these numbers are for the undistorted form.", "VASP then ran HSE06 on three of the defect's structures and on the perfect cell, with the atoms held. Those are the states that were stable in r²SCAN or might become so, with any other spin that lay lowest in PBEsol but that neither of the two could hold, and the hybrid hasn't tested any other charge. The valence-band top is the perfect cell's highest level, moved by r²SCAN's step from its k-point to the true top, and the gap of 5.4 eV is HSE06's by our DFT code.", "The study in r²SCAN has these doubts. At a charge of +1 the second hole comes out 1.60 eV less deep than the first, but from plain r²SCAN, which tends to spread such carriers. So that charge may well lie lower, and its energy and levels aren't settled. By this method a hole also traps itself in the perfect crystal, by 0.87 eV, so no more than the rest of its depth binds it to the defect. The hybrid ran only on its structures, so a level beside a charge of +1 isn't settled here either.", "As the Fermi level rises through the gap, the defect's charge seems to go from +1 to 0, then −1. (+1/0) isn't settled, and came out 0.34 eV above the valence-band top and 5.02 eV below the conduction-band bottom. (0/−1) lies 1.16 eV above the valence-band top and 4.20 eV below the conduction-band bottom.", "Counting from the valence-band top, the study from r²SCAN's energies, in the same gap, has (+1/0) unsettled at 0.13 eV; (0/−1) at 1.74 eV. That study's energy at a charge of 0 isn't plain r²SCAN's, whose self-interaction tends to spread a carrier. The trapped hole's energy is taken from its orbital, as calculated in the same structure without that carrier. Not all of that study's levels are settled.", "At a charge of −1, it has 6 O at 1.97 to 2.04 Å, where Nb had 6 O at 1.98 to 2.03 Å. At a charge of 0, with one unpaired electron and 87% of the atoms' spin on two O, it has 6 O at 1.85 to 2.19 Å, where Nb had 6 O at 1.98 to 2.03 Å, and lies 0.3 Å off the site. At a charge of +1, with two unpaired electrons and 75% of the atoms' spin on three O, it has 6 O at 1.87 to 2.12 Å, where Nb had 6 O at 1.98 to 2.03 Å.", "At a charge of +1, HSE06 leaves a force of 1.5 eV/Å, net of any in the perfect cell, on an atom, so that state might gain up to some tenths of an eV by relaxing. With self-interaction taken out, the study in r²SCAN traps a hole 1.74 eV from the valence-band top, at a charge of 0. Methods can differ by half an eV or more on such a carrier, even on one structure."]}, "run_times": {"this_property": ["Our DFT code, r²SCAN single point (14 atoms, 4×4×4 k-mesh): 5 s on 4 vCPUs (Intel Xeon Platinum 8124M).", "Our DFT code, HSE06 single point with band energies (14 atoms, 50 k-points, bands at 4 k-points): 50 s on 16 vCPUs (Intel Xeon).", "Our DFT code, r²SCAN single point with band energies (14 atoms, 196 k-points, bands at 4 k-points): 6 s on 4 vCPUs (AMD EPYC 9R45).", "Our DFT code, r²SCAN DFPT Γ-point phonons, permittivity and Born charges with their ground state (14 atoms, 4×4×4 k-mesh, further k-points of its own for the field's response): 20 s on 16 vCPUs (AMD EPYC).", "pydefect, finite-size charge corrections, 20 runs: 2 to 5 s each on 4 vCPUs, summing to 53 s.", "Its runs, timed or not, include those on the perfect crystal, and the semilocal search for the defect's structures."]}}